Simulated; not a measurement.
{"step": "H2* → 2 H*", "face": "NiAl(110)", "about": "Part of a network of reactions for the thermal atomic layer deposition of NiAl on itself. The slab was cut from the crystal at rev-vdW-DF2's lattice (a = 2.881 Å), and is 6.2 Å thick, with its lowest 50% of atoms held and Al and Ni outermost. In rev-vdW-DF2 it had the lowest surface energy of 8 endings of 5 low-index faces that aren't polar, each in its smallest cell, at chemical potentials midway between those of the film's equilibria with its two neighbouring solids. In rev-vdW-DF2's tests of this slab with Cl, CO and an adatom, a finer k-mesh than the energies' moved an energy of adsorption by up to 0.02 eV (1.2%), a wider cell (where the site was the same) by 0.01 eV (1.1%), and more held layers by 0.04 eV (2.9%), where the percentages are of those energies' mean size.", "method": "Plane-wave PAW DFT in our DFT code. rev-vdW-DF2 made the structures and vibrations, from starts that learned potentials proposed, and r²SCAN+rVV10, optB88-vdW and RPBE are single points on those structures. optB88-vdW is close kin to rev-vdW-DF2, so their agreement shows little, and RPBE has no dispersion, so it binds large fragments too weakly. A star marks what is adsorbed. Each fragment is alone in its cell on a clean face, where a film that grows is crowded and rough. Energies are electronic, with no zero-point energy unless they say so. The slab is Al32Ni32, with its lowest 32 atoms held, in a cell of 0.94 nm² by 22.5 Å, with a dipole correction. Its k-mesh is 2×2 shifted for structures and 3×3 for energies, which are extrapolated from a Gaussian smearing of 0.2 eV. Each energy had a search for lower electronic states. rev-vdW-DF2's also tested for a magnet, and the other methods have spin only where it found one. Wavenumbers are with the slab held still, so by the reduced mass the stretch of a bond to one of its atoms is too low, by up to about half where that atom is much the lighter. Reactants and products are each at their lowest found, and apart, from runs that aren't among those timed here. For a metal complex that any cycle doses, a whole silane, H2, O2, O3 and N2O, that is only among the forms in which it lands from the gas. Free molecules and solids were relaxed in rev-vdW-DF2 too, in cells and meshes of their own, and each method has one cutoff for them and the slab. Atoms count as bonded within 1.22 times the sum of their covalent radii plus 0.1 Å, and hollows of different stacking aren't told apart.", "search": "The learned potential PET-MAD began 18 scans and 40 guesses with the bonds half made, and refined the lowest, which it also tried at 24 other places. Another learned potential climbed from 32 copies of the lowest tops. DFT tried 2 of the lowest paths, and a lower one may exist. Moves between sites and conformers are taken to be faster than the step. One calculator jumped between all these structures, which is the likely cause of any warning on its trajectory's energy.", "known_errors": ["Against 15 barriers of small molecules on Ru, Rh, Ir and NiAl, derived from measurements (three are those of functionals that match molecular beams, one of them RPBE), the mean absolute error was 0.41 eV (46% of the mean size) in rev-vdW-DF2, 0.50 (55%) in r²SCAN+rVV10, 0.35 (39%) in optB88-vdW and 0.16 (18%) in RPBE. On average rev-vdW-DF2 put the 7 from the gas 0.56 eV (77%) too low, the 5 splittings on the surface 0.29 eV (31%) too low and the 3 recombinations 0.28 eV (22%) too high. In rev-vdW-DF2, 29 differences between them of over 0.2 eV (0.87 on average) were 58% off, and 86% had the right sign. So rev-vdW-DF2 missed our pass mark (0.2 eV and 25%, with differences under 50% off and 85% right in sign). RPBE met it. Trends between faces are barely tested. No measured case had a halogen, a precursor or a large ligand, or was on Mo or a silicide.", "A random 162 steps were searched again on PET-MAD alone, about three times as hard and from another seed. In rev-vdW-DF2 its top was over 0.1 eV lower (about 14% of a typical barrier) in 24, and that much higher in 11. Only 10 of the lower ones were converged saddles that lead to the products, and those were at most 0.5 eV lower.", "As a test of the program alone, VASP made r²SCAN+rVV10 single points on the same structures for 1099 steps of smaller fragments without spin. Its barriers differed from our DFT code's by a mean 0.004 eV (0.6% of their mean size), and by at most 0.03."], "outcome": "The top is a saddle that was converged on DFT's forces, with a negative curvature along its mode. DFT relaxations from its two sides gave the structures before and after it. Those could stop at 0.05 eV/Å, so either may be a shelf and no true minimum. It's the highest point of a path of several stages, not all of which DFT followed.", "top_above_the_reactants_eV": {"rev-vdW-DF2": 0.21, "r²SCAN+rVV10": 0.01, "optB88-vdW": 0.33, "RPBE": 0.38, "range": "0.37 eV, 159% of their mean size (0.32 eV without RPBE)"}, "top_above_the_free_molecule_eV": {"rev-vdW-DF2": 0.17, "r²SCAN+rVV10": -0.03, "optB88-vdW": 0.28, "RPBE": 0.39, "range": "0.42 eV, 193% of their mean size (0.31 eV without RPBE)", "signs": "too near zero to tell"}, "reaction_energy_eV": {"rev-vdW-DF2": -0.57, "r²SCAN+rVV10": -0.86, "optB88-vdW": -0.44, "RPBE": -0.36, "range": "0.50 eV, 90% of their mean size (0.42 eV without RPBE)", "signs": "agree"}, "rates": {"about": "By transition-state theory, at kT/h over the highest in free energy of the top and the two sides, with no tunnelling, diffusion or count of equivalent paths. Where two fragments meet, a constant is per site, and is to be multiplied by both coverages. The adsorbate's atoms vibrate harmonically on a rigid slab, with imaginary modes and those under 50 cm⁻¹ raised to that, which understates the entropy of what is loosely bound.", "°C": [200, 300, 400], "forward": {"rev-vdW-DF2_zero_point_change_to_the_top_eV": -0.02, "rev-vdW-DF2_prefactor_over_the_top_at_300_°C_per_s": "5.0e+10", "log10_rate_constant_per_s": {"rev-vdW-DF2": [8.8, 9.0, 9.2], "r²SCAN+rVV10": [10.9, 10.8, 10.7], "optB88-vdW": [7.5, 8.0, 8.3], "RPBE": [6.9, 7.5, 7.9], "range": [4.0, 3.3, 2.8], "range_without_RPBE": [3.4, 2.8, 2.4]}}, "backward": {"rev-vdW-DF2_zero_point_change_to_the_top_eV": -0.03, "rev-vdW-DF2_prefactor_over_the_top_at_300_°C_per_s": "3.0e+13", "log10_rate_constant_per_s": {"rev-vdW-DF2": [5.4, 6.9, 7.9], "r²SCAN+rVV10": [4.5, 6.1, 7.3], "optB88-vdW": [5.5, 7.0, 8.0], "RPBE": [5.8, 7.3, 8.3], "range": [1.3, 1.2, 1.0], "range_without_RPBE": [1.0, 0.9, 0.7]}}, "from_the_gas": {"about": "Of an ideal gas that is trapped at every collision, and then either leaves or takes this step, on 15 sites a nm².", "collisions_per_site_and_s_at_10_Pa": [57000.0, 52000.0, 48000.0], "log10_chance_per_collision": {"rev-vdW-DF2": [-3.0, -2.7, -2.4], "r²SCAN+rVV10": [-0.9, -1.0, -1.0], "optB88-vdW": [-4.1, -3.6, -3.2], "RPBE": [-5.3, -4.6, -4.0], "range": [4.4, 3.6, 3.0], "range_without_RPBE": [3.2, 2.6, 2.2]}}}, "in_rev-vdW-DF2": {"apart": {"H2*": "no bond to the slab", "H*": "H to 1 Al and 2 Ni"}, "along_the_path": {"before": {"eV_against_the_top_on_the_structures_mesh": -0.14, "parting_H1–H2_Å": 0.86, "bonded": "H to 1 Ni (×2)"}, "top": {"eV_against_the_top_on_the_structures_mesh": 0.0, "parting_H1–H2_Å": 1.26, "bonded": "H to 1 Ni (×2)"}, "after": {"eV_against_the_top_on_the_structures_mesh": -0.74, "parting_H1–H2_Å": 2.86, "bonded": "H to 1 Al and 2 Ni (×2)"}}, "at_the_top": {"bonds_to_the_slab_Å": {"H1–Ni(s)": [1.51], "H2–Ni(s)": [1.51]}, "bader_charge_e": -0.26, "bader_charges_e": {"H1": -0.13, "H2": -0.13}, "work_function_eV": {"clean": 4.89, "with_it": 4.73}, "d_band_centre_of_the_bonded_atoms_when_clean_eV": -1.53, "largest_move_of_a_slab_atom_Å": 0.16, "wavenumbers_cm-1": "952i 217 297 376 1766 1866", "structure_Å": "H1 0.00 0.00 1.36; H2 1.25 -0.15 1.36; Ni(s) 0.63 -0.07 -0.02"}}, "run_times": ["a search for a fragment's poses with the learned potential PET-MAD (66 atoms): 73 s on 16 vCPUs (AMD EPYC).", "a search for a step's saddles with the learned potential PET-MAD (66 atoms): 1,000 s on 16 vCPUs (AMD EPYC).", "rev-vdW-DF2 search for a saddle and its ends in our DFT code, with the learned potential PET-MAD choosing the steps, 2 runs (66 atoms): 188 to 665 s each on 16 vCPUs (AMD EPYC).", "rev-vdW-DF2 relaxation of a slab in our DFT code (64 atoms): 23 s on 16 vCPUs (AMD EPYC).", "rev-vdW-DF2 single point on a slab in our DFT code, with a search for lower electronic states, 3 runs (64 to 66 atoms): 11 to 148 s each on 16 vCPUs (AMD EPYC).", "r²SCAN+rVV10 single point on a slab in our DFT code, with a search for lower electronic states, 2 runs (64 to 66 atoms): 61 to 71 s each on 16 vCPUs (AMD EPYC).", "optB88-vdW single point on a slab in our DFT code, with a search for lower electronic states, 2 runs (64 to 66 atoms): 18 to 20 s each on 16 vCPUs (AMD EPYC).", "RPBE single point on a slab in our DFT code, with a search for lower electronic states, 2 runs (64 to 66 atoms): 17 to 18 s each on 16 vCPUs (AMD EPYC).", "searches for saddles and their ends with a learned potential, and not DFT (66 atoms): 17 s on one shared H100.", "rev-vdW-DF2 force constants of an adsorbate by finite differences in our DFT code (66 atoms): 82 s on 16 vCPUs (AMD EPYC)."]}